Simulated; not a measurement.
{"formula": "Mg5Pd2Sn2", "space_group": "Cmce", "property": "Mössbauer parameters", "of": {"nucleus": "119Sn"}, "method": {"name": "r²SCAN", "program": "dft", "known_error": "In our tests its isomer shifts missed 27 measured ones by 0.12 mm/s on average, and its splittings were typically a quarter off, and too large for tin(II)."}, "notes": ["The parameters are for atoms at rest. Velocities are for the γ ray of 23.87 keV. The splitting has the sign of eQVzz, for the excited level's tabulated quadrupole moment Q of −132 mb (Stone, IAEA, INDC(NDS)-0833, 2021).", "The isomer shift is against CaSnO₃ or SnO₂, from the density at the nucleus by a straight line that is fitted to the measured shifts of 27 sites. How well it ranks similar crystals hasn't been tested.", "Spin–orbit coupling is left out, which can move the gradients at and beside Sn. In our tests it moved some heavy elements' by next to nothing, and Bi's in Bi₂Se₃ by over half."], "structure": {"cell": {"a": 17.473, "b": 6.436, "c": 6.676}, "sites": [["Mg", "4a", 0, 0, 0], ["Mg", "16g", 0.1162, 0.1683, 0.3319], ["Pd", "8f", 0, 0.1356, 0.6429], ["Sn", "8d", 0.2336, 0, 0]], "relaxed_in": "r²SCAN", "starting_structure": "a calculated one from the Alexandria database"}, "values": {"sites": {"Sn": {"isomer_shift_mm_per_s": 2.42, "quadrupole_splitting_mm_per_s": 1.27, "Vzz_1e21_V_per_m2": -15.1, "asymmetry": 0.31, "Vzz_axis": "along a"}}}, "ground_state": {"method": "r²SCAN", "program": "dft", "energy_above_hull_meV_per_atom": 126, "magnetic_order": "none"}, "notes_on_the_results": {"notes": ["At Sn, a coarser mesh of k-points changes the quadrupole splitting by 0.07 mm/s.", "By Löwdin's projections, Sn's valence shell holds 1.75 s and 3.31 p electrons, of which the p orbital along the axis of Vzz holds 1.41 electrons, and the two across it 0.95 each on average. These counts move charge from anions to cations, so they compare only between sites with like neighbours, and to about 0.03 electron. In our tests such counts followed large changes of a gradient, but not always those of about 10%. In a few test crystals an s electron was worth about +3.6 mm/s of shift, and a p electron −0.4."]}, "run_times": {"this_property": ["r²SCAN single point with electric field gradients, 2 runs (18 atoms): 7 s (240 k-points) and 33 s (480 k-points) on 16 vCPUs.", "r²SCAN single point (18 atoms, 270 k-points): 36 s on 16 vCPUs (Intel Xeon).", "Together these used 20 vCPU-minutes."]}}